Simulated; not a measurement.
{"formula": "LaPd", "space_group": "Cmcm", "property": "orbital make-up of the electronic states", "method": {"name": "r²SCAN, with Löwdin's projections of the states", "program": "our DFT code", "known_error": "In our tests on 61 crystals, our DFT code and VASP agreed within 0.05 eV on a centre and 1 point on a share nine times in ten, but another choice of orbitals often changes a share by 10 to 60% of itself, and typically moves a centre by 0.1 eV, or by 0.3 for an early metal's d and 0.7 for a metal's p."}, "notes": ["Our DFT code projects the states on free atoms' orbitals, made orthogonal by Löwdin's method, and our own script averages over energy, so counts and shares are approximate.", "A shell's centre is the mean energy of the middle 80% of its filled states, over all its element's atoms, and its marks are the means around their 10% and 90% points. Its count includes its share of the bonds, so a formally empty shell has one too.", "Energies are from the Fermi level, and states are counted down to −12 eV, or −17 for La 5d. A shell may have gaps between its marks, so its centre is a mean and needn't be a level. Weight in a distant band can pull a mark far out, and the centre too.", "Densities of states are of both spins, and are converged to about 5%, except beside narrow peaks and in dips. Those at the Fermi level are averaged over about 0.1 eV, so beside a steep edge they take in its tail.", "The rest of the states lies in shells that aren't named, such as most elements' outer s, or in no orbital, as between the atoms. Most metals' empty p shells aren't projected on, so their neighbours' counts and shares take in part of that weight.", "The d shell of La is wide enough to take in part of the neighbours' states, so its weight in the filled states and at the Fermi level can be too high.", "The f shell of La is empty in the free atom, so its count is mixed in from other states, and its weight in the filled states and at the Fermi level depends much on the projection."], "structure": {"cell": {"a": 3.97, "b": 11.091, "c": 4.653}, "sites": [["La", "4c", 0, 0.1345, 0.25], ["Pd", "4c", 0, 0.4121, 0.25]], "relaxed_in": "r²SCAN", "starting_structure": "a calculated one from the Materials Project"}, "values": {"filled_shells": {"La 5d": {"electrons_per_atom": 2.1, "centre_eV": -2.16, "lower_mark_eV": -4.1, "upper_mark_eV": -0.2}, "La 4f": {"electrons_per_atom": 0.2, "centre_eV": -2.29, "lower_mark_eV": -3.9, "upper_mark_eV": -0.2}, "Pd 4d": {"electrons_per_atom": 9.2, "centre_eV": -3.41, "lower_mark_eV": -4.1, "upper_mark_eV": -2.6}}, "states_at_the_fermi_level_per_eV_per_atom": 0.71, "mean_states_per_eV_per_atom_in_ranges_from_the_fermi_level": {"−1.5 to 0 eV": 0.41, "−0.3 to 0 eV": 0.69, "0 to 0.3 eV": 0.86, "0 to 1.5 eV": 1.18}, "shares_at_the_fermi_level_percent": {"La 5d": 64, "Pd 4d": 7, "La 4f": 6, "the rest": 22}, "states_at_the_fermi_level_per_eV_per_atom_of_its_element": {"La 5d": 0.91, "La 4f": 0.089, "Pd 4d": 0.098}}, "ground_state": {"method": "r²SCAN", "program": "our DFT code", "energy_above_hull_meV_per_atom": 0, "magnetic_order": "none"}, "notes_on_the_results": {"notes": ["Within 1.5 eV of the Fermi level the density of states, per eV and atom and averaged over about 0.1 eV, is highest (2.15) at +1.40 eV. Within 1.5 eV of the Fermi level it is lowest (0.088) at −1.10 eV."]}, "run_times": {"this_property": ["Our DFT code, r²SCAN single point with density of states (4 atoms, 800 k-points, 4,536-point k-mesh for the density of states): 13 s on 16 vCPUs (AMD EPYC)."]}}